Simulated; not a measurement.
{"formula": "C5H4ClN3O2", "space_group": "Pnma", "property": "effective masses", "method": {"name": "r²SCAN+rVV10 without spin–orbit coupling or phonons, as the bare bands' conductivity masses, averaged over each edge's carriers at 300 K", "program": "The DFT code and BoltzTraP2 26.3.1"}, "notes": ["A carrier's mass is the harmonic mean over directions.", "The distance to the next band is the least at one k-point, among the states within 0.1 eV of the edge.", "Values are capped at 50 mₑ. A heavier mass is only rough, and the interpolation's noise can make it far too light.", "Coordinates of k are in the reciprocal axes of the conventional cell.", "The remaining notes are on the crystal's structure and ground state.", "In a crystal of molecules, the gap in r²SCAN+rVV10 was typically 35 to 45% narrower than by G₀W₀ in our tests."], "values": {"electron_mass_mₑ": 5.5, "electron_masses_by_direction_mₑ": {"along a": 3.3, "along c": 6.7, "along b": 10}, "electron_density_of_states_mass_mₑ": 7.0, "effective_density_of_conduction_states_at_300_K_per_cm3": 4.7e+20, "conduction_bottom_at": "zone-boundary point k = (0, 0.5, 0)", "distance_to_the_next_conduction_band_eV": 0.0, "hole_mass_mₑ": 10, "hole_masses_by_direction_mₑ": {"along c": 4.3, "along b": 19, "along a": "over 50"}, "hole_density_of_states_mass_mₑ": 17, "effective_density_of_valence_states_at_300_K_per_cm3": 1.7e+21, "valence_top_at": "zone-boundary point k = (0.5, 0, 0.5)", "distance_to_the_next_valence_band_eV": 0.0}, "structure": {"cell": {"a": 14.422, "b": 5.954, "c": 7.21}, "sites": [["C", "4c", 0.074, 0.25, 0.0591], ["C", "4c", 0.0918, 0.25, 0.8731], ["C", "4c", 0.1493, 0.25, 0.1848], ["C", "4c", 0.2387, 0.25, 0.1009], ["C", "4c", 0.2468, 0.25, 0.9076], ["H", "4c", 0.0037, 0.25, 0.1116], ["H", "4c", 0.0651, 0.25, 0.4082], ["H", "4c", 0.1821, 0.25, 0.4633], ["H", "4c", 0.3153, 0.25, 0.8464], ["O", "4c", 0.3159, 0.25, 0.3795], ["O", "4c", 0.397, 0.25, 0.1269], ["N", "4c", 0.1318, 0.25, 0.3658], ["N", "4c", 0.1755, 0.25, 0.7922], ["N", "4c", 0.3217, 0.25, 0.2083], ["Cl", "4c", -0.0023, 0.25, 0.7233]], "relaxed_in": "r²SCAN+rVV10", "starting_structure": "a measured one from the Crystallography Open Database"}, "ground_state": {"method": "r²SCAN+rVV10", "program": "dft", "energy_above_hull_meV_per_atom": 429, "magnetic_order": "none"}, "notes_on_the_results": {"notes": ["Two bands meet at the conduction bottom, to within 5 meV.", "Holes, whose edge lies at the zone-boundary point k = (0.5, 0, 0.5): 4.26 mₑ along c, 18.7 along b and 150 along a, with a harmonic mean of 10.2. Their density-of-states mass, with all bands and valleys, is 16.7 mₑ. Two bands meet at the edge, to within 5 meV.", "The remaining notes are on the crystal's structure and ground state.", "Its volume ends 7% smaller than in the measured structure from which it began. The calculation leaves out thermal and zero-point expansion."], "on_the_method": {"known_error": "We have no test on crystals of molecules or on bands as narrow as its electrons' and holes', whose masses depend strongly on the functional, and whose real carriers often hop as small polarons."}}, "run_times": {"this_property": ["r²SCAN+rVV10 single point with band energies, 7 runs (60 atoms, 18 k-points): from 8 s (bands at 2 k-points) to 92 s (bands at 320 k-points) on 16 vCPUs, summing to 4.9 min.", "BoltzTraP2, band interpolation and Boltzmann transport (60 atoms, 8 bands, 265 irreducible k-points): 5 s on 4 vCPUs (Intel Xeon).", "Together these used 78 vCPU-minutes."]}}